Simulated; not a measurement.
{"material": "amorphous Ge₀.₇Si₀.₃O₂ on GaN", "family": "amorphous insulators on GaN and silicon carbide", "design": {"channel": "GaN", "host": "Ge", "guest": "Si", "share": 0.3, "nitrogen": 0}, "what": "band alignment of amorphous Ge₀.₇Si₀.₃O₂ on GaN(0001)", "method": "The line-up is the mean of 10 stacks in r²SCAN, and the insulator's edges are the median of 6 vibrating cells in dielectric-dependent PBE0. All were quenched with the learned potential PET-MAD. The channel's edges are HSE06's, with spin–orbit coupling. The code is our DFT code, but for the channel's lattice and spin–orbit shift and the permittivity, which are VASP's. The interfaces are abrupt, with no interlayer. A stack has a gap if r²SCAN gives it over 0.3 eV at its one k-point. The others are averaged in, and the barriers are unsound if they are the majority. The optical permittivity is from r²SCAN in VASP.", "check_against_measurements": {"summary": "Barriers for holes were compared with 18 photoemission values from three groups, mostly of simple oxides on GaN. A change of insulator within one group's values was 0.63 eV off, against 1.03 eV for predicting no change, but among the metal oxides alone it was hardly better than predicting no change. Barriers for electrons failed the same check (1.6 eV off, no better than no change), and oxynitrides, the interface's own dipole and the other properties are unchecked.", "properties": {"barrier for holes": {"bar": "missed, with an error in a change of 0.63 eV, where 0.5 was allowed and predicting no change gives 1.03", "least_change_taken_as_resolved": "0.65 eV"}}, "failed": {"barrier for electrons": "an error in a change of 1.63 eV, against a bar of 0.50 and 1.60 for predicting no change"}}, "caveats": ["The hybrid's gaps of these glasses can miss those of real films by about 2 eV either way. Silica's is 9.9 eV against a measured 8.9 (Afanas'ev and Stesmans, 2000), and MgO's barriers on GaN are 2.3 eV for holes and 0.1 for electrons, against a measured 1.2 and 2.8 (Supardan and colleagues, 2019)."], "caution": "Some of these results are doubtful; see the notes after them.", "percent_of_stacks_with_a_gap": 100.0, "channel_gap_ev": 3.154, "values": {"electron_barrier_ev": 1.625, "hole_barrier_ev": 2.668, "insulator_gap_ev": 7.447, "density_g_cm3": 3.104, "optical_permittivity": 2.358}, "standard_errors_of_sampling": {"electron_barrier_ev": 0.162, "hole_barrier_ev": 0.165, "insulator_gap_ev": 0.169, "density_g_cm3": 0.033, "optical_permittivity": 0.018}, "definitions": "The barrier for holes is the channel's valence edge less the insulator's, and that for electrons is the insulator's conduction edge less the channel's. By our own rule, the glass's valence edge passes over one filled level for every 20 anions, which in oxides usually puts it 0.2 to 0.7 eV under the highest, and with nitrogen can put it further. Its conduction edge passes over up to as many empty levels that are spread over fewer than ten atoms.", "notes_on_the_results": {"known_limit": "Against 12 measured cases on GaN and SiC, ten of this method's conduction edges were within about 0.8 eV, as often high as low. MgO's was about 3 eV too low, and that of an oxide of Al and Ti 1.5 eV too high. So a change in the barrier for electrons between insulators was no better than predicting none. "}, "run_times": ["r²SCAN and HSE06 on the channel's crystal in our DFT code (4 atoms): 11 s on 16 vCPUs (Intel Xeon).", "melt, quench and vibrations of the glass with PET-MAD, 6 runs (111 atoms): 1,515 to 1,641 s each on 4 vCPUs (AMD EPYC).", "r²SCAN relaxation of the glass in our DFT code, 6 runs (111 atoms): 100 to 684 s each on 16 vCPUs (AMD EPYC).", "levels of the glass in our DFT code, once with HSE06 and twice with dielectric-dependent PBE0, 6 runs (111 atoms): 326 to 715 s each on 16 vCPUs (AMD EPYC, Intel Xeon).", "melt and quench of the insulator on the channel with PET-MAD, 10 runs (297 atoms): 781 to 1,289 s each on 16 vCPUs (AMD EPYC, Intel Xeon).", "r²SCAN relaxation of the stack in our DFT code, 10 runs (387 atoms): 376 to 726 s each on 16 vCPUs (AMD EPYC)."]}